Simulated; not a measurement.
{"formula": "AlNbO4", "space_group": "C2/m", "property": "electric field gradients and quadrupole couplings", "method": {"name": "r²SCAN", "program": "dft", "known_error": "In our tests on 74 crystals, 83 quadrupole couplings of various elements lay typically 10% from the measured ones, and within 25% four times in five, though small ones can be far off."}, "notes": ["The gradients are for atoms at rest. Vzz is the tensor's principal value of largest size. A coupling is the size of eQVzz/h, for the isotope's tabulated quadrupole moment Q (Stone, IAEA, INDC(NDS)-0833, 2021). A site's number counts its element's sites in the structure's order.", "The remaining notes are on the crystal's structure and ground state.", "A crystal with this formula and space group has been made, but this one began from another, predicted structure, and needn't have the same arrangement of atoms.", "In a wide-gap oxide of Ti, V, Nb, Ta, Mo or W, the gap in r²SCAN is typically 0 to 15% below the measured edge of absorption, by our tests."], "caution": "Some of these results are doubtful; see the notes after them.", "values": {"sites": {"Al": {"Vzz_1e21_V_per_m2": 0.38, "asymmetry": 0.42, "Vzz_axis": "at 30° to its shortest bond (to O)", "isotope": "27Al", "quadrupole_coupling_size_MHz": 1.33, "highest_NQR_line_MHz": 0.388}, "Nb": {"Vzz_1e21_V_per_m2": -9.57, "asymmetry": 0.71, "isotope": "93Nb", "quadrupole_coupling_size_MHz": 74.1, "highest_NQR_line_MHz": 11.8}, "O1": {"Vzz_1e21_V_per_m2": 2.1, "asymmetry": 0.21, "isotope": "17O", "quadrupole_coupling_size_MHz": 1.3, "highest_NQR_line_MHz": 0.387}, "O2": {"Vzz_1e21_V_per_m2": -1.82, "asymmetry": 0.92, "isotope": "17O", "quadrupole_coupling_size_MHz": 1.13, "highest_NQR_line_MHz": 0.302}, "O3": {"Vzz_1e21_V_per_m2": 3.12, "asymmetry": 0.46, "isotope": "17O", "quadrupole_coupling_size_MHz": 1.93, "highest_NQR_line_MHz": 0.557}, "O4": {"Vzz_1e21_V_per_m2": -4.83, "asymmetry": 0.04, "isotope": "17O", "quadrupole_coupling_size_MHz": 2.99, "highest_NQR_line_MHz": 0.897}}}, "structure": {"cell": {"a": 11.828, "b": 3.769, "c": 6.611, "beta": 105.91}, "sites": [["Al", "4i", 0.0994, 0, 0.1814], ["Nb", "4i", 0.1905, 0, 0.7521], ["O", "4i", 0.0624, 0, 0.8778], ["O", "4i", 0.1291, 0, 0.4748], ["O", "4i", 0.2659, 0, 0.1721], ["O", "4i", 0.3651, 0, 0.8056]], "relaxed_in": "r²SCAN", "starting_structure": "a calculated one from the Materials Project"}, "ground_state": {"method": "r²SCAN", "program": "dft", "energy_above_hull_meV_per_atom": 51, "magnetic_order": "none"}, "notes_on_the_results": {"notes": ["By Löwdin's projections, Al's p orbital along the axis of Vzz holds 0.42 electrons, and the two across it 0.42 each on average. These counts move charge from anions to cations, so they compare only between sites with like neighbours, and to about 0.03 electron. In our tests an imbalance of under 0.2 electron followed the gradient poorly.", "Where the asymmetry is near 1, Vzz's sign and axis say little.", "The remaining notes are on the crystal's structure and ground state.", "The crystal lies 51 meV per atom above another structure of this formula, one from the Materials Project in space group C2/m too but with its atoms arranged differently."]}, "run_times": {"this_property": ["r²SCAN single point with electric field gradients (12 atoms, 288 k-points): 13 s on 4 vCPUs (AMD EPYC).", "r²SCAN single point (12 atoms, 288 k-points): 18 s on 4 vCPUs (AMD EPYC).", "Together these used 2.1 vCPU-minutes."]}}